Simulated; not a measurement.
{"material": "amorphous Hf₀.₈Si₀.₂O₂ on monolayer WSe₂", "family": "amorphous insulators on monolayer channels", "design": {"channel": "WSe2", "host": "Hf", "guest": "Si", "share": 0.2, "nitrogen": 0}, "what": "one periodic stack of amorphous Hf₀.₈Si₀.₂O₂ and monolayer WSe₂, with two interfaces", "formula": "Hf32W12H8O84Se24Si8", "method": "A stack is periodic, with one perfect trigonal prismatic sheet of 12 formula units between the two faces of a film of the insulator. The film was melted and quenched alone by the learned potential PET-MAD, with every mass set to 25 u, and four hydrogens on each face, which extra anions balance (two H₂O in an oxide). Restraints kept it within 21 Å, the anions apart, and each hydrogen on an anion near its face. That potential, with D3's dispersion, laid the sheet on the film and set the stack's height. Then r²SCAN+rVV10 relaxed its atoms for up to about eight steps at Γ, and r²SCAN at one other k-point lined up the sheet and the film's middle by the potentials at their atoms. The insulator's edges are medians over 6 cells of the glass alone, which PET-MAD quenched and r²SCAN relaxed. They are from PBE0 with 1/ε∞ of exact exchange, in one snapshot of PET-MAD's zero-point and 300 K vibrations. The sheet is cut from the 2H crystal, as r²SCAN+rVV10 relaxes that. Its edges are the free sheet's in HSE06, each moved as spin–orbit coupling moves r²SCAN's. The code is our DFT code, but for the crystal, the spin–orbit shifts and the glass's ε∞, which are VASP's.", "check_against_measurements": {"summary": "This method failed its check, against 20 barriers for holes by photoemission on MoS₂ and WS₂ of one or more layers. A change of insulator was 1.31 eV off (root mean square), where 0.5 was allowed and predicting no change gives 1.28. The values were 1.0 eV off, and the worst, one each of TiO₂ and ZnO, 2.5 eV. Three changes of channel on silica were 0.95 eV off, against 0.57. Six conduction edges by internal photoemission were from 0.4 eV too low to 1.4 eV too high. These figures are from before hydrogen was tethered to the anions in the melt. The channel's gap, which the barrier for electrons subtracts, is unchecked, as are the density, the permittivity and the bonds.", "properties": {}}, "caveats": ["The barriers rest on the dipoles of the film's faces, which the potential and the assumed amount of hydrogen set, and the standard errors leave that out. The potential feels no long-range field, and nothing keeps a film unpolarised. So a stack's barriers are for the film's middle, between faces whose own can differ by 2 eV. An insulator that is grown on a sheet may meet it quite differently, and its screening of the sheet's gap isn't included.", "A stack has a gap if r²SCAN gives it over 0.3 eV at its one k-point. The others are averaged in, and the mean is unsound if they are the majority.", "By our own rule, a cell is partly crystallised if its cations' strongest Bragg peak is over half a perfect crystal's. Glassy ones have 0.15 to 0.4 of it, and some lie between.", "The hybrid's gaps of these glasses can miss those of real films by about 2 eV either way. Silica's is 9.9 eV against a measured 8.9 (Afanas'ev and Stesmans, 2000).", "The quick quench leaves defects in some films, such as molecules of water, or silicon with under four anions."], "this_stack": {"electron_barrier_ev": 1.876, "hole_barrier_ev": 2.96, "r2scan_gap_at_one_k_point_ev": 2.297}, "mean_of_all_stacks": {"electron_barrier_ev": 1.474, "hole_barrier_ev": 3.362, "percent_with_a_gap": 100.0}, "partly_crystallised": false, "strongest_bragg_peak_of_the_cations": 0.222, "closest_pair_across_without_hydrogen": {"atoms": "Se–O", "angstrom": 3.01}, "hydrogens_on_no_anion": 0, "oxygens_with_two_or_more_hydrogens": 0, "silicons_with_under_four_anions": 0, "quench_ps": 13.8, "structure_from_learned_potential": {"lattice_angstrom": [[11.424, 0.0, 0.0], [-5.712, 9.894, 0.0], [0.0, 0.0, 25.768]], "sites_fractional": [["W", 0.1671, 0.6581, 0.064], ["Se", 0.8338, 0.3244, 0.9996], ["Se", 0.8338, 0.3249, 0.1287], ["W", 0.3344, 0.9908, 0.0635], ["Se", 0.0005, 0.6568, 0.9988], ["Se", 0.0006, 0.6583, 0.1287], ["W", 0.167, 0.1576, 0.0641], ["Se", 0.8331, 0.8247, 0.9993], ["Se", 0.835, 0.8251, 0.1284], ["W", 0.3345, 0.4929, 0.0648], ["Se", 0.0012, 0.1584, 0.9995], ["Se", 0.0014, 0.1586, 0.1285], ["W", 0.5005, 0.8248, 0.0645], ["Se", 0.168, 0.4914, 0.9997], ["Se", 0.1667, 0.4916, 0.1289], ["W", 0.502, 0.3249, 0.0646], ["Se", 0.1676, 0.9917, 0.999], ["Se", 0.1664, 0.9887, 0.1268], ["W", 0.6673, 0.6579, 0.0644], ["Se", 0.3355, 0.3263, 0.0011], ["Se", 0.3338, 0.3244, 0.1286], ["W", 0.8342, 0.992, 0.0642], ["Se", 0.5007, 0.6583, 1.0], ["Se", 0.5012, 0.6588, 0.1293], ["W", 0.6668, 0.1579, 0.0643], ["Se", 0.3345, 0.8241, 0.9992], ["Se", 0.3336, 0.8247, 0.1288], ["W", 0.834, 0.4915, 0.0641], ["Se", 0.5012, 0.1586, 0.9993], ["Se", 0.4997, 0.157, 0.1288], ["W", 0.9999, 0.8229, 0.0631], ["Se", 0.6674, 0.4915, 0.9997], ["Se", 0.6678, 0.4916, 0.1291], ["W", 0.0007, 0.3249, 0.0641], ["Se", 0.6672, 0.9914, 0.9998], ["Se", 0.6675, 0.9917, 0.129], ["O", 0.5004, 0.2979, 0.3562], ["O", 0.3659, 0.2665, 0.6893], ["O", 0.3, 0.4508, 0.6553], ["O", 0.784, 0.7993, 0.4684], ["Hf", 0.8858, 0.1537, 0.2944], ["Hf", 0.2416, 0.3777, 0.3238], ["O", 0.2526, 0.0683, 0.7556], ["O", 0.1046, 0.5895, 0.6292], ["Hf", 0.0237, 0.941, 0.7504], ["O", 0.4466, 0.1991, 0.2664], ["Hf", 0.9424, 0.9064, 0.42], ["O", 0.2299, 0.7588, 0.4948], ["Hf", 0.3568, 0.7853, 0.7583], ["Hf", 0.8709, 0.7875, 0.5515], ["Hf", 0.6513, 0.3525, 0.4133], ["O", 0.9767, 0.0919, 0.4402], ["Si", 0.5985, 0.0952, 0.7101], ["O", 0.4173, 0.4285, 0.571], ["Hf", 0.1497, 0.8011, 0.6459], ["O", 0.6985, 0.0128, 0.3119], ["O", 0.8918, 0.2967, 0.6261], ["O", 0.0872, 0.0223, 0.8251], ["Si", 0.3915, 0.7171, 0.3973], ["O", 0.3031, 0.8594, 0.5867], ["O", 0.1124, 0.3369, 0.5626], ["Si", 0.5106, 0.3514, 0.2964], ["O", 0.5694, 0.5825, 0.6523], ["O", 0.9926, 0.4732, 0.5274], ["O", 0.2018, 0.9462, 0.4302], ["O", 0.4694, 0.2773, 0.8185], ["Hf", 0.9019, 0.4764, 0.6615], ["O", 0.2864, 0.3594, 0.7726], ["O", 0.3339, 0.0222, 0.6603], ["Hf", 0.3083, 0.1351, 0.3964], ["O", 0.5948, 0.5235, 0.7491], ["O", 0.6655, 0.2228, 0.5584], ["O", 0.3975, 0.3961, 0.2857], ["Hf", 0.2785, 0.2172, 0.8154], ["O", 0.3584, 0.0664, 0.5234], ["O", 0.8443, 0.6207, 0.5086], ["O", 0.4014, 0.6461, 0.7424], ["Hf", 0.7989, 0.4199, 0.5343], ["O", 0.2458, 0.2381, 0.4906], ["O", 0.2139, 0.9338, 0.2773], ["Si", 0.1023, 0.4321, 0.5159], ["O", 0.0231, 0.402, 0.7052], ["O", 0.2587, 0.2881, 0.3891], ["O", 0.518, 0.18, 0.7277], ["O", 0.8886, 0.3088, 0.2627], ["O", 0.8974, 0.0073, 0.2474], ["O", 0.14, 0.1098, 0.5841], ["O", 0.9568, 0.6711, 0.6749], ["O", 0.7482, 0.187, 0.7333], ["O", 0.0809, 0.9391, 0.6768], ["Hf", 0.6298, 0.3766, 0.7728], ["Hf", 0.1612, 0.8309, 0.359], ["Si", 0.6789, 0.9246, 0.3651], ["O", 0.1593, 0.4827, 0.3028], ["O", 0.328, 0.5489, 0.3875], ["O", 0.3661, 0.0287, 0.3498], ["Si", 0.3586, 0.1259, 0.7074], ["Si", 0.379, 0.0393, 0.2861], ["Hf", 0.7655, 0.6458, 0.6889], ["O", 0.6982, 0.5492, 0.4016], ["Hf", 0.4558, 0.0598, 0.5914], ["O", 0.1122, 0.0059, 0.3539], ["O", 0.4691, 0.4713, 0.4703], ["O", 0.5554, 0.9582, 0.5545], ["Hf", 0.3919, 0.7675, 0.5292], ["Hf", 0.0382, 0.128, 0.517], ["O", 0.8027, 0.8906, 0.3654], ["O", 0.259, 0.5429, 0.5047], ["O", 0.9192, 0.7891, 0.2779], ["O", 0.463, 0.9745, 0.2616], ["O", 0.2236, 0.2382, 0.8853], ["O", 0.1899, 0.1236, 0.2232], ["O", 0.4324, 0.2301, 0.5928], ["O", 0.8664, 0.1618, 0.5169], ["O", 0.6008, 0.0904, 0.6474], ["O", 0.0522, 0.8145, 0.5765], ["O", 0.4424, 0.6719, 0.5833], ["Hf", 0.0711, 0.0081, 0.2779], ["O", 0.8876, 0.9783, 0.5627], ["Hf", 0.2885, 0.4219, 0.4496], ["O", 0.6345, 0.403, 0.4936], ["O", 0.7534, 0.4547, 0.7088], ["O", 0.7695, 0.4396, 0.8251], ["O", 0.0159, 0.6382, 0.3157], ["Hf", 0.9104, 0.1967, 0.6994], ["Hf", 0.4142, 0.492, 0.7217], ["O", 0.528, 0.7942, 0.3614], ["Hf", 0.9717, 0.0081, 0.636], ["Hf", 0.2874, 0.2762, 0.6206], ["O", 0.955, 0.0571, 0.73], ["O", 0.2185, 0.7781, 0.7143], ["Hf", 0.1875, 0.8942, 0.5136], ["Hf", 0.9754, 0.4434, 0.3183], ["O", 0.6597, 0.4814, 0.2876], ["Hf", 0.8247, 0.6097, 0.3352], ["O", 0.963, 0.7527, 0.3877], ["O", 0.0739, 0.3406, 0.463], ["O", 0.3174, 0.7919, 0.831], ["O", 0.4638, 0.209, 0.4445], ["Hf", 0.6711, 0.6016, 0.4752], ["Si", 0.5182, 0.5868, 0.5921], ["Hf", 0.8624, 0.1938, 0.4374], ["O", 0.9313, 0.2692, 0.3617], ["O", 0.8523, 0.7717, 0.7467], ["O", 0.2753, 0.752, 0.3786], ["Hf", 0.7449, 0.106, 0.5807], ["O", 0.0838, 0.2215, 0.6556], ["O", 0.083, 0.1949, 0.3011], ["O", 0.7962, 0.4863, 0.6034], ["O", 0.0283, 0.9358, 0.497], ["O", 0.8346, 0.7945, 0.631], ["O", 0.4488, 0.7547, 0.4562], ["O", 0.7027, 0.0274, 0.4127], ["O", 0.6506, 0.6489, 0.5529], ["Hf", 0.4328, 0.2784, 0.516], ["O", 0.7808, 0.3119, 0.4516], ["Hf", 0.1203, 0.424, 0.6355], ["O", 0.8126, 0.0466, 0.6463], ["O", 0.8054, 0.4283, 0.3559], ["O", 0.5197, 0.9517, 0.7376], ["H", 0.9481, 0.7494, 0.2513], ["H", 0.8177, 0.9199, 0.2434], ["H", 0.2866, 0.1646, 0.2217], ["H", 0.5452, 0.9885, 0.2789], ["H", 0.2553, 0.7892, 0.8563], ["H", 0.0384, 0.0252, 0.855], ["H", 0.2705, 0.296, 0.9141], ["H", 0.7548, 0.4239, 0.8617]]}, "structure_after_r2scan": {"lattice_angstrom": [[11.424, 0.0, 0.0], [-5.712, 9.894, 0.0], [0.0, 0.0, 25.768]], "sites_fractional": [["W", 0.1938, 0.6091, 0.06], ["Se", 0.86, 0.2755, 0.9948], ["Se", 0.8604, 0.2752, 0.1245], ["W", 0.3605, 0.9421, 0.0597], ["Se", 0.0272, 0.6091, 0.9952], ["Se", 0.027, 0.6088, 0.1249], ["W", 0.193, 0.1083, 0.0597], ["Se", 0.8604, 0.7752, 0.9953], ["Se", 0.8605, 0.7759, 0.1247], ["W", 0.3606, 0.4423, 0.0598], ["Se", 0.0265, 0.108, 0.9945], ["Se", 0.0262, 0.1089, 0.1242], ["W", 0.5267, 0.7752, 0.0598], ["Se", 0.1936, 0.4424, 0.9953], ["Se", 0.193, 0.4413, 0.1246], ["W", 0.5279, 0.2755, 0.0597], ["Se", 0.1936, 0.9421, 0.9948], ["Se", 0.1945, 0.9424, 0.1246], ["W", 0.6934, 0.6084, 0.0599], ["Se", 0.3609, 0.2751, 0.9953], ["Se", 0.3609, 0.2754, 0.1241], ["W", 0.8602, 0.9425, 0.0597], ["Se", 0.5271, 0.6087, 0.995], ["Se", 0.5268, 0.6087, 0.1248], ["W", 0.6936, 0.1089, 0.0597], ["Se", 0.3602, 0.7753, 0.9949], ["Se", 0.3604, 0.7758, 0.1248], ["W", 0.8604, 0.4421, 0.0598], ["Se", 0.5271, 0.1087, 0.9948], ["Se", 0.5272, 0.1088, 0.1247], ["W", 0.0276, 0.7757, 0.0599], ["Se", 0.694, 0.4424, 0.9949], ["Se", 0.6939, 0.442, 0.1248], ["W", 0.0264, 0.2747, 0.0594], ["Se", 0.6934, 0.942, 0.995], ["Se", 0.6935, 0.9422, 0.1246], ["O", 0.4918, 0.3089, 0.3576], ["O", 0.3605, 0.2845, 0.6898], ["O", 0.2905, 0.4656, 0.6553], ["O", 0.7766, 0.8112, 0.4691], ["Hf", 0.8797, 0.1642, 0.2943], ["Hf", 0.2333, 0.3865, 0.324], ["O", 0.2456, 0.0878, 0.7572], ["O", 0.097, 0.6049, 0.6306], ["Hf", 0.0196, 0.9565, 0.7528], ["O", 0.4386, 0.2069, 0.2681], ["Hf", 0.9365, 0.9191, 0.4214], ["O", 0.2197, 0.7699, 0.4972], ["Hf", 0.3497, 0.801, 0.7603], ["Hf", 0.8619, 0.7995, 0.5534], ["Hf", 0.643, 0.3627, 0.4145], ["O", 0.9702, 0.1045, 0.4417], ["Si", 0.5912, 0.1124, 0.7122], ["O", 0.4099, 0.4423, 0.5718], ["Hf", 0.1409, 0.8127, 0.6477], ["O", 0.6926, 0.0253, 0.3127], ["O", 0.8845, 0.3087, 0.6267], ["O", 0.0786, 0.0501, 0.8267], ["Si", 0.3853, 0.7304, 0.3988], ["O", 0.2953, 0.8739, 0.5887], ["O", 0.1057, 0.3483, 0.5628], ["Si", 0.5023, 0.3597, 0.2974], ["O", 0.5605, 0.5962, 0.653], ["O", 0.9863, 0.4853, 0.5295], ["O", 0.1911, 0.9583, 0.4324], ["O", 0.4589, 0.2985, 0.8185], ["Hf", 0.8917, 0.4886, 0.664], ["O", 0.2762, 0.3777, 0.7711], ["O", 0.3278, 0.0401, 0.6624], ["Hf", 0.2987, 0.146, 0.3982], ["O", 0.5876, 0.5432, 0.7503], ["O", 0.6577, 0.2351, 0.5593], ["O", 0.3892, 0.4045, 0.2865], ["Hf", 0.269, 0.2415, 0.8168], ["O", 0.352, 0.0779, 0.5247], ["O", 0.8364, 0.6331, 0.5101], ["O", 0.3945, 0.6637, 0.7421], ["Hf", 0.7917, 0.4321, 0.5351], ["O", 0.2385, 0.2485, 0.4911], ["O", 0.2053, 0.9395, 0.2804], ["Si", 0.096, 0.4451, 0.5166], ["O", 0.0131, 0.4154, 0.7052], ["O", 0.25, 0.3, 0.3897], ["O", 0.5118, 0.1983, 0.7297], ["O", 0.8834, 0.3197, 0.2631], ["O", 0.8872, 0.0134, 0.2486], ["O", 0.132, 0.1219, 0.5858], ["O", 0.9469, 0.6829, 0.6762], ["O", 0.7422, 0.2029, 0.7345], ["O", 0.0731, 0.9512, 0.6789], ["Hf", 0.6205, 0.3956, 0.7745], ["Hf", 0.1521, 0.8403, 0.3599], ["Si", 0.6727, 0.9373, 0.366], ["O", 0.1523, 0.4942, 0.306], ["O", 0.3233, 0.563, 0.3896], ["O", 0.3573, 0.0406, 0.3521], ["Si", 0.3524, 0.1443, 0.7092], ["Si", 0.3704, 0.0476, 0.2883], ["Hf", 0.7584, 0.6618, 0.6913], ["O", 0.6912, 0.5598, 0.4029], ["Hf", 0.4476, 0.0738, 0.5936], ["O", 0.1047, 0.0176, 0.3549], ["O", 0.4617, 0.4829, 0.4711], ["O", 0.5477, 0.9707, 0.5568], ["Hf", 0.3847, 0.7823, 0.5305], ["Hf", 0.0304, 0.1395, 0.5185], ["O", 0.7966, 0.9032, 0.3667], ["O", 0.2529, 0.5556, 0.5057], ["O", 0.9125, 0.7976, 0.2797], ["O", 0.4527, 0.98, 0.265], ["O", 0.226, 0.287, 0.8846], ["O", 0.1768, 0.1166, 0.2211], ["O", 0.4227, 0.2428, 0.5934], ["O", 0.8588, 0.1735, 0.518], ["O", 0.5937, 0.1066, 0.6495], ["O", 0.0439, 0.8292, 0.5786], ["O", 0.4349, 0.6861, 0.5842], ["Hf", 0.0617, 0.0155, 0.2785], ["O", 0.8797, 0.9911, 0.5646], ["Hf", 0.2814, 0.4339, 0.4503], ["O", 0.6272, 0.4151, 0.4942], ["O", 0.7425, 0.4695, 0.7098], ["O", 0.7623, 0.4587, 0.8254], ["O", 0.0085, 0.6483, 0.3174], ["Hf", 0.9029, 0.2093, 0.7002], ["Hf", 0.4073, 0.5094, 0.721], ["O", 0.5219, 0.8064, 0.3629], ["Hf", 0.9651, 0.0206, 0.6382], ["Hf", 0.2789, 0.2909, 0.6213], ["O", 0.9476, 0.0672, 0.7288], ["O", 0.2111, 0.7945, 0.7163], ["Hf", 0.1795, 0.9072, 0.5153], ["Hf", 0.9673, 0.4526, 0.3192], ["O", 0.652, 0.4893, 0.2891], ["Hf", 0.8171, 0.6197, 0.3368], ["O", 0.9553, 0.7639, 0.3892], ["O", 0.0666, 0.354, 0.4636], ["O", 0.3037, 0.8038, 0.8321], ["O", 0.4553, 0.2199, 0.4457], ["Hf", 0.6638, 0.6139, 0.4759], ["Si", 0.51, 0.6001, 0.5928], ["Hf", 0.8559, 0.2061, 0.4384], ["O", 0.9249, 0.2784, 0.3622], ["O", 0.8488, 0.7867, 0.7492], ["O", 0.2683, 0.7644, 0.3805], ["Hf", 0.7374, 0.1181, 0.5819], ["O", 0.0764, 0.2363, 0.6565], ["O", 0.0777, 0.2048, 0.2999], ["O", 0.789, 0.4966, 0.6043], ["O", 0.019, 0.9472, 0.4987], ["O", 0.8259, 0.8075, 0.6327], ["O", 0.4422, 0.7708, 0.4578], ["O", 0.6965, 0.0406, 0.4135], ["O", 0.6425, 0.6619, 0.5538], ["Hf", 0.4259, 0.2904, 0.5166], ["O", 0.7749, 0.3246, 0.4529], ["Hf", 0.11, 0.4376, 0.6355], ["O", 0.8049, 0.0599, 0.6475], ["O", 0.7983, 0.4385, 0.3576], ["O", 0.5109, 0.9692, 0.7402], ["H", 0.9445, 0.7577, 0.2542], ["H", 0.8068, 0.9266, 0.2445], ["H", 0.2735, 0.1589, 0.2175], ["H", 0.5373, 0.9969, 0.281], ["H", 0.3075, 0.7932, 0.8688], ["H", 0.0244, 0.0478, 0.8557], ["H", 0.2646, 0.3688, 0.9046], ["H", 0.7625, 0.4555, 0.8626]]}, "definitions": "The barrier for holes is the channel's valence edge less the insulator's, and that for electrons is the insulator's conduction edge less the channel's. By our own rule, the glass's valence edge passes over one filled level for every 20 anions, which in oxides usually puts it 0.2 to 0.7 eV under the highest, and with nitrogen can put it further. Its conduction edge passes over up to as many empty levels that are spread over fewer than ten atoms.", "run_times": ["r²SCAN and HSE06 on the channel in our DFT code, 2 runs (3 to 12 atoms): 24 to 45 s each on 16 vCPUs (AMD EPYC, Intel Xeon).", "melt, quench and vibrations of the glass with PET-MAD, 6 runs (105 atoms): 2,193 to 2,435 s each on 4 vCPUs (AMD EPYC).", "r²SCAN relaxation of the glass in our DFT code, 6 runs (105 atoms): 224 to 977 s each on 16 vCPUs (AMD EPYC, Intel Xeon).", "levels of the glass in our DFT code, once with HSE06 and twice with dielectric-dependent PBE0, 6 runs (105 atoms): 405 to 776 s each on 16 vCPUs (AMD EPYC, Intel Xeon).", "melt and quench of the film with PET-MAD, 16 runs (132 atoms): 1,550 to 3,351 s each on 4 vCPUs (AMD EPYC).", "relaxation of the sheet on the film with PET-MAD and D3, 16 runs (168 atoms): 387 to 884 s each on 4 vCPUs (AMD EPYC).", "r²SCAN+rVV10 relaxation of the stack in our DFT code, 15 runs (168 atoms): 100 to 203 s each on 16 vCPUs (AMD EPYC, Intel Xeon).", "r²SCAN+rVV10 relaxation of the stack in our DFT code, with no result as it stopped with an error, 2 runs: 233 to 265 s each on 16 vCPUs (AMD EPYC, Intel Xeon)."]}